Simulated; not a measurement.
{"formula": "RbZnPuF6", "space_group": "Imma", "property": "refractive index and optical absorption", "method": {"name": "r²SCAN by independent particles, moved to HSE06's gap, without excitons, local fields, phonons or spin–orbit coupling", "program": "dft", "known_error": "We have no test on magnets, and in our tests on 54 other crystals with direct gaps over 1.2 eV, it missed the refractive index measured below the gap by 3% on average."}, "notes": ["Spin–orbit coupling, which is left out, splits a partly filled f shell, and may change the gap and this spectrum markedly.", "The onsets share the error of HSE06's gap. We have no test on such magnets, and in our tests on four magnetic dioxides of actinides HSE06 missed the measured gap by 0.3 eV on average.", "Coordinates of k are in the reciprocal axes of the conventional cell.", "The remaining notes are on the crystal's structure and ground state.", "A partly filled 5f shell has several states in r²SCAN, and a calculation can end in one that is up to 0.1 eV per atom above the lowest, with another gap and another ranking of the magnetic orders.", "r²SCAN puts the filled 5f levels of plutonium too high and the empty ones too low, so the real gap may be much wider than r²SCAN's, as it was by 1.5 to 2 eV in our tests of three dioxides.", "With spin–orbit coupling a gap in r²SCAN is usually too narrow, so it needn't be nearer the real one than the gap without.", "r²SCAN can choose the wrong magnetic order, or give one to a crystal that really has none."], "caution": "Some of these results are doubtful; see the notes after them.", "values": {"refractive_index_at_long_wavelengths": 1.5, "electronic_permittivity": 2.24, "refractive_index_at_589_nm": 1.51, "refractive_index_at_589_nm_by_polarisation": {"along a": 1.51, "along b": 1.52, "along c": 1.5}, "birefringence_at_long_wavelengths": 0.021, "birefringence_at_589_nm": 0.025, "abbe_number": 71, "onset_of_direct_absorption_at_1_per_μm_eV": 3.95, "onset_above_band_gap_eV": 0.01, "onset_of_direct_absorption_at_10_per_μm_eV": 6.78, "direct_absorption_at_589_nm_per_μm": 0, "efficiency_of_an_ideal_solar_cell_0.5_μm_thick_by_direct_absorption_percent": 0.0}, "structure": {"cell": {"a": 7.351, "b": 7.795, "c": 10.231}, "sites": [["Rb", "4e", 0, 0.25, 0.5822], ["Zn", "4c", 0.25, 0.25, 0.25], ["Pu", "4a", 0, 0, 0], ["F", "4e", 0, 0.25, 0.1603], ["F", "4e", 0, 0.25, 0.8787], ["F", "16j", 0.2257, 0.0637, 0.3843]], "relaxed_in": "r²SCAN", "starting_structure": "a calculated one from the Alexandria database"}, "ground_state": {"method": "r²SCAN", "program": "dft", "energy_above_hull_meV_per_atom": 83, "magnetic_order": "ferromagnetic", "kind_of_order_is_decided_in_this_method": false}, "notes_on_the_results": {"notes": ["Every transition is moved up by 2.64 eV, which makes the least direct gap 3.94 eV, as in HSE06. That is also its band gap, to within 0.02 eV.", "The transition across r²SCAN's least direct gap, at a point near k = (0, 0.31, 0), is forbidden or nearly so: its Kane energy 2|p|²/m is under 0.01 eV. No transition at that point up to 3.0 eV higher has a mean Kane energy of 1 eV.", "Some polarisation reaches 1 per μm at 3.94 eV, but from 4.87 to 6.38 eV none does, and only at 6.50 eV do they all. By axis, it is first reached at 6.45 eV along a, 3.94 eV along b and 6.38 eV along c. In between, the strongest absorption falls back to 0.01 per μm, at 4.94 eV.", "Up to 11 eV, the mean ε₂, smoothed by 0.1 eV, has peaks of 0.22 at 4.6 eV and 0.71 at 7.0 eV.", "The mean indices, the absorption, its onsets and the efficiency are from n and k averaged over the three principal polarisations, whose permittivities are the eigenvalues of the complex tensor. The electronic permittivity is the mean of those eigenvalues in the static limit, and so needn't be the mean index squared.", "The shift exceeds the gap that it corrects, so the strength of the absorption near the edge is uncertain. Where that absorption is strong, the index is uncertain too, even at long wavelengths. In a magnet one shift for all transitions is crude, and those within an ion's own shell, which colour many such crystals, are missing. With Pu, spin–orbit coupling could lower the edge by anything from almost nothing to about 1.2 eV, and no value from this spectrum is corrected for that. If p, d or f levels of Pu form a band edge, spin–orbit coupling mixes them, which can brighten a weak or forbidden transition, though not one that parity forbids, and can shrink the spread between polarisations. r²SCAN misplaces the f levels of Pu, so the transitions from or to them are unreliable.", "A weaker band lies below the main absorption, and the onset at 1 per μm may be either's.", "The remaining notes are on the crystal's structure and ground state.", "The ground state's moments on plutonium are the spins alone, without the orbital moments that spin–orbit coupling brings. The real moments on plutonium, and their order, may be quite different, or they may vanish.", "The magnetic order is undecided, since the lowest states are too close to rank with confidence."]}, "run_times": {"this_property": ["HSE06 single point with band energies, 2 runs (18 atoms, 3×3×3 k-mesh, bands at 6 k-points, spin-polarised): 2.2 to 2.3 min each on 16 vCPUs (AMD EPYC).", "PBEsol+U single point, 2 runs (18 atoms, 2×2×2 k-mesh, spin-polarised): 23 to 32 s each on 4 vCPUs (Intel Xeon).", "PBEsol+U search for the lowest filling of the orbitals (18 atoms, 2×2×2 k-mesh, spin-polarised, light settings): 1.9 min on 4 vCPUs (Intel Xeon).", "r²SCAN single point with independent-particle optics, 2 runs (18 atoms, 144 k-points, spin-polarised): 21 s (1 k-point for the optics, 49 empty bands) and 8.7 min (84 empty bands, k·p interpolation between the k-points) on 16 vCPUs.", "Together these used 3.8 vCPU-hours."]}}